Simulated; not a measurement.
{"formula": "C10H24AlNO", "space_group": "P-1", "property": "effective masses", "method": {"name": "r²SCAN+rVV10 without spin–orbit coupling or phonons, as the bare bands' conductivity masses, averaged over each edge's carriers at 300 K", "program": "The DFT code and BoltzTraP2 26.3.1"}, "notes": ["A carrier's mass is the harmonic mean over directions.", "The distance to the next band is the least at one k-point, among the states within 0.1 eV of the edge.", "Coordinates of k are in the reciprocal axes of the conventional cell.", "The remaining notes are on the crystal's structure and ground state.", "In a crystal of molecules, the gap in r²SCAN+rVV10 was typically 35 to 45% narrower than by G₀W₀ in our tests."], "caution": "Some of these results are doubtful; see the notes after them.", "structure": {"cell": {"a": 8.448, "b": 8.864, "c": 9.529, "alpha": 69.25, "beta": 77.39, "gamma": 61.52}, "sites": [["N", "2i", -0.0198, 0.2755, 0.0525], ["H", "2i", 0.1152, 0.1437, 0.4979], ["H", "2i", 0.1473, 0.7775, 0.7292], ["H", "2i", 0.0648, 0.4027, 0.5988], ["H", "2i", 0.2019, 0.5487, 0.8298], ["H", "2i", 0.2863, -0.0713, 0.5768], ["H", "2i", 0.1998, 0.4626, 0.3172], ["H", "2i", 0.1528, 0.3543, 0.7695], ["H", "2i", 0.1166, 0.3753, 0.121], ["H", "2i", 0.1711, 0.1454, 0.2206], ["H", "2i", 0.291, 0.664, 0.8832], ["H", "2i", 0.144, 0.663, 0.4815], ["H", "2i", 0.321, 0.4929, 0.1419], ["H", "2i", 0.3401, 0.1104, 0.4861], ["H", "2i", 0.2563, 0.2069, 0.0307], ["H", "2i", 0.2985, 0.3261, 0.6065], ["H", "2i", 0.1956, 0.8488, 0.4092], ["H", "2i", 0.4305, 0.8531, 0.806], ["H", "2i", 0.3876, 0.0185, 0.89], ["H", "2i", 0.4271, 0.4191, 0.3102], ["H", "2i", 0.4324, 0.7251, 0.0471], ["H", "2i", 0.3781, 0.8844, 0.1414], ["H", "2i", 0.3707, 0.6287, 0.4531], ["H", "2i", 0.4976, 1.0256, 0.7094], ["H", "2i", 0.4737, 0.3414, 0.7801], ["Al", "2i", 0.0087, 0.8859, 0.1575], ["C", "2i", 0.1736, 0.6777, 0.8408], ["C", "2i", 0.2374, 0.0721, 0.5598], ["C", "2i", 0.2109, 0.114, 0.7085], ["C", "2i", 0.179, 0.3102, 0.6694], ["C", "2i", 0.1409, 0.2472, 0.1101], ["C", "2i", 0.2475, 0.7043, 0.2452], ["C", "2i", 0.2997, 0.5102, 0.2538], ["C", "2i", 0.2373, 0.7126, 0.4056], ["C", "2i", 0.3902, 0.996, 0.7839], ["C", "2i", 0.4032, 0.7468, 0.1577], ["O", "2i", 0.013, 0.106, 0.0357]], "relaxed_in": "r²SCAN+rVV10", "starting_structure": "a measured one from the Crystallography Open Database"}, "values": {"electron_mass_mₑ": 1.7, "electron_masses_by_direction_mₑ": {"at 20° from [1−11]": 1.0, "at 22° from [1−1−1]": 1.6, "at 9° from [110]": 6.0}, "electron_density_of_states_mass_mₑ": 2.6, "effective_density_of_conduction_states_at_300_K_per_cm3": 1.1e+20, "conduction_bottom_at": "Γ", "distance_to_the_next_conduction_band_eV": 0.08, "hole_mass_mₑ": 3.1, "hole_masses_by_direction_mₑ": {"at 24° from the normal to the bc plane": 1.7, "at 21° from [1−11]": 3.0, "at 15° from [111]": 17}, "hole_density_of_states_mass_mₑ": 5.4, "effective_density_of_valence_states_at_300_K_per_cm3": 3.1e+20, "valence_top_at": "near k = (0.2, 0.6, 0.2)", "distance_to_the_next_valence_band_eV": 0.11}, "ground_state": {"method": "r²SCAN+rVV10", "program": "dft", "energy_above_hull_meV_per_atom": 199, "magnetic_order": "none"}, "notes_on_the_results": {"notes": ["The remaining notes are on the crystal's structure and ground state.", "The crystal's relaxation moved far from the starting structure.", "Its volume ends 10% smaller than in the measured structure from which it began. The calculation leaves out thermal and zero-point expansion."], "on_the_method": {"known_error": "We have no test on crystals of molecules or on bands as narrow as its holes', whose masses depend strongly on the functional, and whose real carriers often hop as small polarons."}}, "run_times": {"this_property": ["r²SCAN+rVV10 single point with band energies, 7 runs (74 atoms, 18 k-points): from 9 s (bands at 2 k-points) to 41 s (bands at 302 k-points) on 16 vCPUs, summing to 2.9 min.", "BoltzTraP2, band interpolation and Boltzmann transport (74 atoms, 5 bands, 596 irreducible k-points): 27 s on 4 vCPUs (AMD EPYC).", "Together these used 48 vCPU-minutes."]}}